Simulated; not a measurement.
{"formula": "Mg16AgAl12", "space_group": "R3m", "property": "orbital make-up of the electronic states", "method": {"name": "r²SCAN, with Löwdin's projections of the states", "program": "our DFT code", "known_error": "In our tests on 61 crystals, our DFT code and VASP agreed within 0.05 eV on a centre and 1 point on a share nine times in ten, but another choice of orbitals often changes a share by 10 to 60% of itself, and typically moves a centre by 0.1 eV, or by 0.3 for an early metal's d and 0.7 for a metal's p."}, "notes": ["Our DFT code projects the states on free atoms' orbitals, made orthogonal by Löwdin's method, and our own script averages over energy, so counts and shares are approximate.", "A shell's centre is the mean energy of the middle 80% of its filled states, over all its element's atoms, and its marks are the means around their 10% and 90% points. Its count includes its share of the bonds, so a formally empty shell has one too.", "Energies are from the Fermi level, and states are counted down to −12 eV, or −17 for Al 3p. A shell may have gaps between its marks, so its centre is a mean and needn't be a level. Weight in a distant band can pull a mark far out, and the centre too.", "Densities of states are of both spins, and are converged to about 5%, except beside narrow peaks and in dips. Those at the Fermi level are averaged over about 0.1 eV, so beside a steep edge they take in its tail."], "caution": "Some of these results are doubtful; see the notes after them.", "structure": {"cell": {"a": 14.631, "c": 9.17}, "sites": [["Mg", "3a", 0, 0, 0], ["Mg", "9b", 0.0976, 0.9024, 0.4955], ["Mg", "9b", 0.1164, 0.8836, 0.8897], ["Mg", "9b", 0.2003, 0.7997, 0.1199], ["Mg", "18c", 0.0408, 0.3603, 0.3656], ["Ag", "3a", 0, 0, 0.3046], ["Al", "9b", 0.208, 0.792, 0.6102], ["Al", "9b", 0.2706, 0.7294, 0.3761], ["Al", "18c", 0.0007, 0.1848, 0.1867]], "relaxed_in": "r²SCAN", "starting_structure": "a calculated one from the Alexandria database"}, "values": {"filled_shells": {"Ag 4d": {"electrons_per_atom": 9.8, "centre_eV": -5.51, "lower_mark_eV": -6.2, "upper_mark_eV": -4.4}, "Al 3p": {"electrons_per_atom": 3.0, "centre_eV": -3.26, "lower_mark_eV": -6.6, "upper_mark_eV": -0.9}}, "states_at_the_fermi_level_per_eV_per_atom": 0.3, "mean_states_per_eV_per_atom_in_ranges_from_the_fermi_level": {"−1.5 to 0 eV": 0.34, "−0.3 to 0 eV": 0.34, "0 to 0.3 eV": 0.3, "0 to 1.5 eV": 0.4}, "shares_at_the_fermi_level_percent": {"Al 3p": 39, "Ag 4d": 1, "the rest": 61}, "states_at_the_fermi_level_per_eV_per_atom_of_its_element": {"Ag 4d": 0.05, "Al 3p": 0.29}}, "ground_state": {"method": "r²SCAN", "program": "our DFT code", "energy_above_hull_meV_per_atom": 18, "magnetic_order": "none"}, "notes_on_the_results": {"notes": ["Within 1.5 eV of the Fermi level the density of states, per eV and atom and averaged over about 0.1 eV, is highest (0.47) at +0.70 eV. Within 1.5 eV of the Fermi level it is lowest (0.23) at −0.45 eV.", "The rest of the states lies in shells that aren't named, such as most elements' outer s, or in no orbital, as between the atoms. At the Fermi level it is so large that the named shells are a poor description. Most metals' empty p shells aren't projected on, so their neighbours' counts and shares take in part of that weight.", "The remaining notes are on the crystal's structure and ground state.", "Another structure of this formula, one from the Materials Project in space group Cm, lies 12 meV per atom below the crystal."]}, "run_times": {"this_property": ["Our DFT code, r²SCAN single point with density of states (29 atoms, 5×5×5 k-mesh, 9×9×9 k-mesh for the density of states): 2.8 min on 16 vCPUs (Intel Xeon)."]}}